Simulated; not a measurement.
{"formula": "SrZrO3", "space_group": "I4/mcm", "property": "point defect", "of": {"defect": "Zr vacancy"}, "method": {"name": "r²SCAN supercell at one k-point, searched from several starting structures in PBEsol, corrected for its size, and set against HSE06's band edges", "program": "VASP 6.6.1, with our DFT code for the band edges and the permittivity, and pydefect 0.10.1 for the correction", "known_error": "This sort of defect wasn't checked systematically, but donors' levels deeper than 0.1 eV were 0.4 eV from measured ones on average, and anion vacancies' 0.6 eV; formation energies were 0.5 eV off for Schottky and Frenkel pairs, nearly all in halides, and a like calculation of neutral oxygen vacancies was 0.8 eV off."}, "notes": ["Charges from +4 to −4 were calculated, in a supercell of 60 atoms whose images lie 10.0 Å apart. There, at one mean-value k-point, away from Γ, VASP relaxed 76 defect structures with PBEsol, and then, with r²SCAN, the best at each charge that the defect held. A relaxation stops, often at its first step in the second functional, once it is predicted to gain under 4 meV more in the first or 8 meV in the second, and that gain is counted. One that runs out of steps may have up to 50 meV left. The size correction (after Kumagai and Oba) uses a static permittivity of 30 to 52 by axis.", "Only the nearest neighbours are listed, so longer bonds may be left out.", "The remaining notes are on the crystal's structure and ground state.", "A real form can lie above another if it is made at high pressure or temperature. DFT can also misrank two forms, as r²SCAN puts rutile above anatase, and hcp Co above bcc.", "The gap in r²SCAN is typically 20 to 30% too narrow, by our tests."], "caution": "Some of these results are doubtful; see the notes after them.", "structure": {"cell": {"a": 5.771, "c": 8.358}, "sites": [["Sr", "4b", 0, 0.5, 0.25], ["Zr", "4c", 0, 0, 0], ["O", "4a", 0, 0, 0.25], ["O", "8h", 0.192, 0.692, 0]], "relaxed_in": "r²SCAN", "starting_structure": "a calculated one from the Materials Project"}, "values": {"stable_charges": null, "transition_levels": null, "formation_energy_with_fermi_level_at_valence_band_top_eV": null, "formation_energy_with_fermi_level_in_mid_gap_eV": null}, "ground_state": {"method": "r²SCAN", "program": "our DFT code", "energy_above_hull_meV_per_atom": 10, "magnetic_order": "none"}, "notes_on_the_results": {"notes": ["The perfect crystal gains by a distortion that a defect or a carrier set off in another calculation, so it is probably unstable at 0 K, and these numbers are for the undistorted form.", "The band edges are HSE06's, by our DFT code, 5.2 eV apart. Aligned by the mean electrostatic potential, HSE06's valence-band top lies 0.71 eV below r²SCAN's, and its conduction-band bottom 0.29 eV above r²SCAN's, whose gap is 4.22 eV with the supercell's settings. Unless it is said below, a deep level stays put while those edges move, so its depth changes by that edge's shift.", "The defect's levels aren't settled, since at a charge of −1, −2, −3 and −4 the whole cell rearranged. Started from the same rearrangement, the perfect supercell gains nothing that matters in PBEsol, so the rearrangement is the defect's own, and reaches too far for this cell.", "The study goes on without counting those runs of the defect, so none of the numbers below is settled. That leaves no calculated state at a charge of −3 and −4, though one there may be stable. It may lie far lower, so any formation energy below may be far too high, and any charge beyond those that were calculated is a guess. As the Fermi level rises through the gap, the defect's charge goes from +4 to +3, then 0, then −1, then −2. (+4/+3) lies 0.69 eV above the valence-band top and 4.54 eV below the conduction-band bottom. (+3/0) lies 1.45 eV above the valence-band top and 3.77 eV below the conduction-band bottom. It takes more than one electron at once (negative U), and there the charge +2 lies 0.28 eV higher and +1 lies 0.24 eV higher. (0/−1) isn't settled: it comes out 1.81 eV above the valence-band top and 3.42 eV below the conduction-band bottom, but would move towards the trapped hole's level by as much as that one is too deep. The crossing (0/−2) doesn't depend on that, and lies 2.09 eV above the valence-band top. (−1/−2) lies 2.37 eV above the valence-band top and 2.86 eV below the conduction-band bottom: its hole traps itself on a pair of O that were 1.49 Å apart. That comes from the closed shell's own orbital, counted from the band edge, which avoids the self-interaction that spreads such a carrier. This level moves with that edge, so HSE06's shift is no part of its depth.", "At a charge of −2, one O atom nearby moves 1.1 Å, and then has 1 O at 1.49 Å, while 2 other O atoms move 0.6 Å. At a charge of 0, one O atom nearby moves 1.8 Å, and then has 2 O at 1.44 Å. At a charge of +3, with one unpaired electron and 91% of the atoms' spin on two O, one O atom nearby moves 1.7 Å, and then has 2 O at 1.44 to 1.47 Å, while one other O atom moves 1.4 Å, and 5 atoms have between them formed 3 O–O bonds of 1.35 to 1.47 Å. At a charge of +4, one O atom nearby moves 1.9 Å, into the empty site, and then has 2 O at 1.39 Å, while one other O atom moves 1.5 Å, and 5 atoms have between them formed 3 O–O bonds of 1.34 to 1.39 Å. At a charge of −1 the defect has the trapped hole. It is shared by two O, which close from 1.49 to 1.36 Å and hold 55% and 34% of its orbital.", "Formation energy, not settled: 4.95 eV with the Fermi level in mid-gap (0.95 eV at the valence-band top and −0.27 eV at the conduction-band bottom), under the conditions of growth that favour the defect most, with a chemical potential, counted from the element at 0 K, of −9.70 eV for Zr, in equilibrium with O₂ gas at 1000 K and 1 bar and solid Sr₄Zr₃O₁₀ from the Materials Project. Under the conditions that favour it least, it costs 9.64 eV more. Where the energy is below zero, the defect would form until it had moved the Fermi level.", "At a charge of −1 the defect can capture an electron from the conduction-band bottom, which frees 2.86 eV. Its luminescence isn't settled, since its levels aren't, so these numbers are only for information. The atoms then move, by 7.9 amu^½ Å in mass-weighted distance, and give 1.42 eV to phonons, so the emission peaks at 1.44 eV. Of that relaxation, 0.40 eV is the correction for the cell's size, mostly for the ions' polarisation beyond it. The motion and its forces are only those within the cell. By the forces that set off that motion, the phonons' mean energy is 83 meV, and so the Huang–Rhys factor is 17. That makes the band 0.81 eV wide at half its height in the cold, and 0.84 eV at 300 K. The two states' parabolas cross 0.36 eV up, which is the classical barrier to capture without light. Any error in HSE06's gap passes into these energies.", "At a charge of +4, +2, −1 and −2 at least one starting structure didn't settle, or rearranged the whole cell, and is left out. At a charge of −2 or above, the vacancy's holes can bond the anions around it in many ways. So further starting structures brought those anions together, or moved one towards the empty site. The most promising new structures, if any, were also relaxed in r²SCAN, and count where it finds them clearly lower. A still lower one isn't ruled out.", "These further numbers aren't settled. States at a charge of −1, −2, −3 and −4 aren't counted, since the whole cell rearranged. If they are counted, then by r²SCAN's own states, at +4, +3, +2, +1, 0, −1, −2, −3 and −4, without the trapped one, (0/−4) lies 1.65 eV above the valence-band top, the uncounted state at a charge of −1 misses being stable by 0.49 eV, the uncounted state at a charge of −2 misses being stable by 0.47 eV and the uncounted state at a charge of −3 misses being stable by 0.52 eV. The formation energy in mid-gap is then 2.15 eV, under the conditions of growth that favour the defect most.", "The remaining notes are on the crystal's structure and ground state.", "The crystal lies 10 meV per atom above another structure of this formula, a measured one (COD 1528398) in space group Pnma."]}, "run_times": {"this_property": ["Our DFT code, r²SCAN single point (10 atoms, 75 k-points): 4 s on 4 vCPUs (AMD EPYC).", "Our DFT code, HSE06 single point with band energies (10 atoms, 75 k-points, bands at 3 k-points): 31 s on 16 vCPUs (AMD EPYC).", "Our DFT code, r²SCAN single point with band energies (10 atoms, 5×5×5 k-mesh, bands at 4 k-points): 5 s on 4 vCPUs (AMD EPYC).", "Our DFT code, r²SCAN DFPT Γ-point phonons, permittivity and Born charges with their ground state (10 atoms, 75 k-points, further k-points of its own for the field's response): 15 s on 16 vCPUs (AMD EPYC).", "pydefect, finite-size charge corrections, 82 runs: 2 to 5 s each on 4 vCPUs, summing to 3.4 min.", "Its runs, timed or not, include those on the perfect crystal, and any on an element, but not those behind its hull of competing phases."]}}